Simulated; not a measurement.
{"formula": "Fe3Si", "space_group": "Fm-3m", "property": "the elastic constants, and the bulk, shear and Young's moduli", "method": {"name": "small strains, starting from the crystal as relaxed in vdW-DF2", "program": "VASP 6.6.1", "run_in": "vdW-DF2", "as_run": ["VASP strained the relaxed crystal, in vdW-DF2."], "in_general": "The cell is strained slightly along each independent direction, its atoms are relaxed, and the elastic constants are read from the stresses, in the ground state's own method and magnetic order. The moduli are Hill's means for a dense polycrystal at 0 K. They say how a perfect crystal gives at first, and nothing of when it yields or breaks. Our DFT code, VASP or ABINIT gives the forces and stresses, and our own scripts fit the constants to them. Outside our DFT code they also relax the atoms, and they correct VASP's stress for its cutoff."}, "notes": ["VASP strained the relaxed crystal, in vdW-DF2."], "values": {"bulk_modulus_in_GPa": 187, "shear_modulus_in_GPa": 76, "Young's_modulus_in_GPa": 200}, "structure": {"cell": {"a": 5.71}, "sites": [["Fe", "4a", 0, 0, 0], ["Fe", "8c", 0.25, 0.25, 0.25], ["Si", "4b", 0.5, 0.5, 0.5]], "relaxed_in": "vdW-DF2", "starting_structure": "a measured one from the Crystallography Open Database"}, "notes_on_the_results": {"notes": ["Elastic constants in GPa (atoms relaxed under strains of about 2%): C₁₁ = 241, C₁₂ = 160, C₄₄ = 114.", "A polycrystal, by Hill's mean: bulk modulus 187 GPa, shear modulus 75.7 GPa, Young's modulus 200 GPa, Poisson's ratio 0.32."]}, "run_times": {"this_calculation": ["The learned potential PET-OMat, finite-difference Hessian to precondition DFT's relaxation, 3 runs (4 atoms): 1 to 8 s each on 4 vCPUs (AMD EPYC), summing to 16 s.", "VASP, vdW-DF2 relaxation in a fixed cell for the elastic constants, 3 runs (4 atoms, 18×18×18 k-mesh, spin-polarised): from 2.2 min (1 step) to 20 min (3 steps) on 16 vCPUs, summing to 37 min.", "Together these used 9.8 vCPU-hours."]}}